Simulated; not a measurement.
{"formula": "YHf2In4", "space_group": "I4/mmm", "property": "relaxed structure and formation energy", "method": {"name": "r²SCAN", "program": "dft", "known_error": "On alloys and other crystals with few anions or none in our tests, it missed measured formation enthalpies by 0.05 eV per atom and volumes by 1.5% on average. Its competing phases and elements may have used any of our builds. Put on one zero, their energies agreed within 0.13 meV per atom in nine of ten, but about one magnetic run in fifty ended in another state."}, "notes": ["A learned potential took the relaxation's first steps, and DFT finished it. No distortion of lower symmetry was looked for, except any that an order of spins or orbitals brings, so the crystal may be unstable against one.", "The values with spin–orbit coupling rest on a further run, with no atom moved. All the others leave it out.", "The hull is built from a list of measured and predicted phases of these elements, in the same method. Most of those were relaxed by a learned potential and then loosely by DFT, which in a few left the potential's cell as it was.", "In our tests the cohesive energies of 22 transition metals missed by 0.4 eV per atom on average, and a compound carries its elements' errors in proportion.", "The states at the Fermi level are averaged over about 0.1 eV.", "The formation energy is relative to hcp Y (ferromagnetic in r²SCAN, unlike the real metal; the moments lower that metal by about 40 meV per Y atom), hcp Hf and tetragonal In.", "Our list of phases has no other structure of this formula, so none was compared."], "structure": {"cell": {"a": 7.426, "c": 5.962}, "sites": [["Y", "2a", 0, 0, 0], ["Hf", "4d", 0, 0.5, 0.25], ["In", "8h", 0.2977, 0.2977, 0]], "relaxed_in": "r²SCAN", "before_relaxation": {"source": "a calculated one, made by putting other elements into a structure from the Materials Project or the Crystallography Open Database and relaxing it with the learned potential PET-OMat", "space_group": "I4/mmm", "cell": {"a": 7.528, "c": 5.839}, "sites": [["Y", "2a", 0, 0, 0], ["Hf", "4d", 0, 0.5, 0.25], ["In", "8h", 0.2977, 0.2977, 0]]}}, "values": {"formation_energy_eV_per_atom": -0.38, "energy_above_hull_meV_per_atom": 20, "cohesive_energy_eV_per_atom": 4.16, "band_gap_eV": 0.0, "states_at_fermi_level_per_eV_per_atom": 0.43, "unenhanced_sommerfeld_coefficient_mJ_per_K2_per_mol_of_atoms": 1.01, "density_g_per_cm3": 9.14, "volume_Å3_per_atom": 23.48, "magnetic_order": "none", "formation_energy_with_spin_orbit_eV_per_atom": -0.385, "band_gap_with_spin_orbit_eV": 0.0, "states_at_fermi_level_with_spin_orbit_per_eV_per_atom": 0.43, "dimensions_of_bonding": 3, "is_polar": false, "nearest_neighbours_Å": {"Hf–Hf": 2.98, "In–In": 3.0, "Y–In": 3.13}, "neighbours": {"Y": "12 In (4 at 3.13 and 8 at 3.66 Å)", "Hf": "2 Hf at 2.98 Å and 8 In at 3.06 Å", "In": "4 In (2 at 3.00 and 2 at 3.14 Å), 4 Hf at 3.06 Å and 3 Y (1 at 3.13 and 2 at 3.66 Å)"}, "lowest_mixture_of_other_formulas": [{"formula": "HfIn", "space_group": "P4/mmm", "share_of_atoms": 0.571, "formation_energy_eV_per_atom": -0.257, "structure_is_by_analogy": true}, {"formula": "Y3In5", "space_group": "Pnma", "share_of_atoms": 0.286, "formation_energy_eV_per_atom": -0.621, "structure_is_from": "the Materials Project"}, {"formula": "YIn3", "space_group": "Pm-3m", "share_of_atoms": 0.143, "formation_energy_eV_per_atom": -0.528, "structure_is_from": "the Materials Project"}], "energy_above_that_mixture_meV_per_atom": 20}, "notes_on_the_results": {"notes": ["No lower state came from starting with parallel or opposed spins."]}, "run_times": {"relaxation_and_ground_state": ["The learned potential PET-MAD, first guess at the structure, which DFT may not use (7 atoms): 22 s on 4 vCPUs (Intel Xeon).", "r²SCAN single point, 11 runs: from 9 s (7 atoms, 6×6×6 k-mesh, light settings) to 40 s (14 atoms, 96 k-points, spin-polarised, light settings) on 4 vCPUs (AMD EPYC), summing to 3.5 min.", "r²SCAN single point (14 atoms, 108 k-points, spin-polarised, light settings): 16 s on 16 vCPUs (AMD EPYC).", "r²SCAN relaxation (7 atoms, 256 k-points, 5 steps): 16 s on 4 vCPUs (AMD EPYC).", "r²SCAN single point with band energies (7 atoms, 256 k-points, bands at 146 k-points): 25 s on 4 vCPUs (AMD EPYC).", "r²SCAN single point with density of states (7 atoms, 5×5×5 k-mesh, 10×10×10 k-mesh for the density of states): 17 s on 4 vCPUs (AMD EPYC).", "r²SCAN+SOC single point with density of states (7 atoms, 5×5×5 k-mesh, 10×10×10 k-mesh for the density of states): 20 s on 16 vCPUs (AMD EPYC).", "Together these used 29 vCPU-minutes."]}}